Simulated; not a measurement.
{"formula": "ZrOSCl6", "space_group": "P2_1/c", "property": "band gap under pressure", "method": {"name": "r²SCAN+rVV10, from cells of slightly less and more volume with the shape and atoms relaxed, at 0 K", "program": "dft", "known_error": "In our tests of r²SCAN on nine mostly stiff crystals without moments, the gap's dE/d ln V was on average 1.0 eV from the measured one and its dE/dP 7 meV per GPa, though a soft crystal's error per GPa can be many times that."}, "notes": ["Its molecules, chains or layers are only weakly bound to one another, so the modulus, and any slope per GPa, is rough.", "The remaining notes are on the crystal's structure and ground state.", "A real form can lie above another if it is made at high pressure or temperature. DFT can also misrank two forms, as r²SCAN puts rutile above anatase, and hcp Co above bcc.", "Another structure of this formula may hold other molecules, as an isomer does, and then isn't a form of the same compound.", "In a crystal of molecules, the gap in r²SCAN+rVV10 was typically 35 to 45% narrower than by G₀W₀ in our tests."], "caution": "Some of these results are doubtful; see the notes after them.", "structure": {"cell": {"a": 7.037, "b": 23.563, "c": 6.645, "beta": 115.11}, "sites": [["Zr", "4e", 0.1588, 0.0703, 0.0027], ["O", "4e", 0.1727, 0.5952, 0.7372], ["S", "4e", 0.3394, 0.6297, 0.9042], ["Cl", "4e", 0.0396, 0.5243, 0.2874], ["Cl", "4e", 0.1769, 0.1575, 0.1892], ["Cl", "4e", 0.2236, 0.6561, 0.1254], ["Cl", "4e", 0.2752, 0.1033, 0.7386], ["Cl", "4e", 0.3314, 0.7067, 0.753], ["Cl", "4e", 0.477, 0.0299, 0.256]], "relaxed_in": "r²SCAN+rVV10", "starting_structure": "a measured one from the Crystallography Open Database"}, "values": {"gap_slope_with_pressure_meV_per_GPa": -112, "gap_slope_with_log_volume_eV": 0.92, "least_direct_gap_slope_with_log_volume_eV": 0.8, "hydrostatic_bulk_modulus_GPa": 8.2}, "ground_state": {"method": "r²SCAN+rVV10", "program": "dft", "energy_above_hull_meV_per_atom": 14, "band_gap_eV": 3.53, "magnetic_order": "none"}, "notes_on_the_results": {"notes": ["With 2% less and more volume (steps of 0.02 in ln V), and the shape and atoms relaxed, the pressure changes by +0.18 and −0.15 GPa, which is a bulk modulus of 8.2 GPa. Each 1% of volume changes a by 0.30%, b by 0.43% and c by 0.31%, and the angles too.", "The r²SCAN+rVV10 gap changes by −20 meV when squeezed and by +16 meV when stretched, so dE/d ln V is 0.92 eV and dE/dP is −112.5 meV per GPa.", "The least direct gap changes by −16 meV when squeezed and by +16 meV when stretched, so its dE/d ln V is 0.80 eV and its dE/dP is −97.9 meV per GPa.", "In this method a strain lowers the structure's energy, so it is mechanically unstable, and these results are for it with its symmetry kept.", "A slope of under 1 eV in the volume is within the method's error, so even its sign is unsure.", "The remaining notes are on the crystal's structure and ground state.", "The crystal's relaxation moved far from the starting structure.", "Its cell's b ends 9% longer than in the measured structure from which it began, which is beyond the usual error.", "The crystal lies 14 meV per atom above another structure of this formula, one from the Materials Project in space group P2_1/c too but with its atoms arranged differently."]}, "run_times": {"this_property": ["r²SCAN+rVV10 relaxation in a fixed cell, 7 runs (36 atoms, 40 k-points): from 25 s (1 step) to 3.6 min (6 steps) on 16 vCPUs, summing to 13 min.", "r²SCAN+rVV10 single point with band energies, 3 runs (36 atoms, 12 k-points, bands at 44 k-points): 49 to 87 s each on 16 vCPUs (Intel Xeon), summing to 3.1 min.", "Together these used 4.2 vCPU-hours."]}}